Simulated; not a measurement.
{"formula": "BiCdO3", "space_group": "R3", "property": "phonon spectrum", "method": {"name": "harmonic phonons by finite displacements in r²SCAN", "program": "The DFT code for the forces and phonopy 4.13 for the interpolation, with our own scripts for the force constants and sums", "known_error": "In our tests of r²SCAN on insulators without moments, the highest optical frequency at Γ, without any longitudinal shift, was typically 1.3% from the measured one (91 crystals) and the entropy at 298 K 1.2% (62), with nine in ten within about 6 and 4%, but one soft polar mode was 30% too low."}, "notes": ["The force constants are from frozen waves at 4 distinct wavevectors, on a superlattice that is at least 11 Å across.", "The LO–TO splitting is from Born charges and ε∞ found by perturbation theory with r²SCAN.", "The optical frequencies at Γ are without the shift of the longitudinal modes.", "The sums over the modes are given whether or not the crystal survives to each temperature, and leave out anharmonicity and thermal expansion.", "An instability between the calculated wavevectors could be missed, as could a weak one to a uniform strain.", "The Debye temperature is that of a Debye spectrum with the same mean frequency, and can lie far from the usual one, which rests on the sound waves.", "The dispersion's lines are in the reciprocal axes of the conventional cell, and run from Γ up to the wave that doubles the primitive cell. A point with * is interpolated, which is least sure for the lowest branches, and can make a real mode imaginary. At ζ = 0 the longitudinal modes have their shift for that direction.", "Wavevectors q are in the reciprocal axes of the conventional cell.", "The vibrations are calculated without spin–orbit coupling, which can shift them with such heavy atoms.", "The remaining notes are on the crystal's structure and ground state.", "The gap of an oxide of Zn, Cd, In or tetravalent Sn in r²SCAN is often half the real one."], "structure": {"cell": {"a": 5.816, "c": 14.757}, "sites": [["Bi", "3a", 0, 0, 0], ["Bi", "3a", 0, 0, 0.287], ["Cd", "3a", 0, 0, 0.5045], ["Cd", "3a", 0, 0, 0.7756], ["O", "9b", 0.013, 0.3828, 0.5547], ["O", "9b", 0.023, 0.7338, 0.3811]], "relaxed_in": "r²SCAN", "starting_structure": "a calculated one from the Materials Project"}, "values": {"has_imaginary_modes": false, "highest_frequency_cm-1": 580, "optical_frequencies_at_gamma_cm-1": [91, 110, 110, 120, 124, 124, 148, 160, 160, 183, 183, 246, 246, 262, 279, 295, 295, 320, 372, 372, 430, 430, 433, 489, 508, 508, 574], "highest_longitudinal_frequency_at_gamma_cm-1": 580, "frequencies_at_zone_boundary_cm-1": {"q = (0, 0, 3/2)": [50, 50, 67, 80, 81, 81, 127, 140, 140, 154, 157, 157, 190, 190, 240, 248, 248, 299, 299, 309, 368, 368, 394, 444, 471, 471, 483, 483, 537, 578], "q = (0, 1/2, 1)": [51, 63, 69, 80, 84, 98, 103, 107, 123, 150, 167, 178, 184, 210, 217, 226, 272, 284, 303, 332, 344, 369, 386, 436, 454, 483, 492, 508, 550, 567], "q = (1/2, 0, 1/2)": [54, 56, 60, 75, 87, 91, 124, 130, 137, 150, 158, 164, 191, 195, 212, 219, 274, 275, 306, 329, 347, 369, 390, 442, 458, 467, 489, 498, 556, 574]}, "dispersion_cm-1": {"(ζ, 0, 0)": {"ζ = 0": [0, 0, 0, 91, 110, 113, 120, 124, 126, 148, 160, 166, 183, 199, 246, 262, 272, 279, 295, 320, 361, 372, 403, 430, 433, 455, 489, 508, 554, 574], "ζ = 3/4*": [47, 55, 71, 77, 85, 97, 108, 123, 133, 153, 164, 169, 188, 205, 228, 246, 258, 281, 294, 328, 341, 378, 403, 428, 458, 476, 486, 499, 545, 574], "ζ = 3/2": [51, 63, 69, 80, 84, 98, 103, 107, 123, 150, 167, 178, 184, 210, 217, 226, 272, 284, 303, 332, 344, 369, 386, 436, 454, 483, 492, 508, 550, 567]}, "(ζ, ζ, 0)": {"ζ = 0": [0, 0, 0, 91, 110, 113, 120, 124, 126, 148, 160, 166, 183, 199, 246, 262, 272, 279, 295, 320, 361, 372, 403, 430, 433, 455, 489, 508, 554, 574], "ζ = 1/3*": [56, 62, 68, 76, 83, 92, 105, 118, 135, 158, 165, 168, 192, 205, 225, 235, 249, 287, 303, 320, 344, 365, 386, 439, 458, 475, 489, 503, 559, 569], "ζ = 1/2": [51, 63, 69, 80, 84, 98, 103, 107, 123, 150, 167, 178, 184, 210, 217, 226, 272, 284, 303, 332, 344, 369, 386, 436, 454, 483, 492, 508, 550, 567]}, "(0, 0, ζ)": {"ζ = 0": [0, 0, 0, 92, 110, 110, 120, 124, 124, 160, 160, 176, 183, 183, 246, 246, 269, 295, 295, 306, 366, 372, 372, 430, 430, 459, 508, 508, 527, 580], "ζ = 3/4*": [33, 34, 59, 84, 92, 96, 116, 130, 134, 160, 160, 168, 186, 191, 240, 250, 253, 290, 308, 308, 357, 380, 381, 445, 445, 451, 497, 504, 532, 579], "ζ = 3/2": [50, 50, 67, 80, 81, 81, 127, 140, 140, 154, 157, 157, 190, 190, 240, 248, 248, 299, 299, 309, 368, 368, 394, 444, 471, 471, 483, 483, 537, 578]}}, "density_of_states": {"bin_width_cm-1": 40, "percent_of_modes": [1, 11, 13, 9, 11, 7, 6, 7, 6, 6, 3, 7, 7, 3, 3]}, "mean_frequency_cm-1": 263, "mean_frequency_by_element_cm-1": {"Bi": 126, "Cd": 121, "O": 356}, "debye_temperature_of_the_mean_frequency_K": 504, "widest_gap_cm-1": 17, "branch_groups": [{"branches": 23, "range_cm-1": [0, 408], "kinetic_energy_percent": {"O": 49, "Cd": 26, "Bi": 25}}, {"branches": 5, "range_cm-1": [425, 511], "kinetic_energy_percent": {"O": 97}}, {"branches": 1, "range_cm-1": [527, 559], "kinetic_energy_percent": {"O": 96}}, {"branches": 1, "range_cm-1": [567, 580], "kinetic_energy_percent": {"O": 98}}], "zero_point_energy_meV_per_atom": 48.9, "vibrational_free_energy_meV_per_atom": {"50 K": 48, "100 K": 45, "200 K": 31, "298 K": 8, "600 K": -104, "1000 K": -308}, "vibrational_entropy_J_per_K_mol_atoms": {"50 K": 3.0, "100 K": 8.6, "200 K": 18.9, "298 K": 26.8, "600 K": 42.7, "1000 K": 55.1}, "isochoric_heat_capacity_J_per_K_mol_atoms": {"50 K": 5.4, "100 K": 11.2, "200 K": 18.2, "298 K": 21.2, "600 K": 23.9, "1000 K": 24.5}, "isochoric_specific_heat_at_298_K_J_per_g_K": 0.287, "mean_on_site_force_constant_N_per_m": {"Bi": 295, "Cd": 119, "O": 135}, "rms_displacement_along_one_axis_at_298_K_Å": {"Bi": 0.081, "Cd": 0.091, "O": 0.101}, "rms_displacement_along_one_axis_at_0_K_Å": {"Bi": 0.03, "Cd": 0.039, "O": 0.061}, "rms_displacement_by_axis_at_298_K_Å": {"Bi": {"c": 0.089, "perpendicular to c": 0.076}, "Cd": {"c": 0.097, "perpendicular to c": 0.087}, "O": {"c": 0.11, "perpendicular to c": 0.096}}}, "ground_state": {"method": "r²SCAN", "program": "dft", "energy_above_hull_meV_per_atom": 22, "magnetic_order": "none"}, "notes_on_the_results": {"notes": ["The zone's boundary is listed only where a wave doubles the cell. The softest mode there has 81% of its kinetic energy on Bi and 10% on Cd, and moves the atoms mostly perpendicular to c. Bi moves furthest.", "The remaining notes are on the crystal's structure and ground state.", "Another structure of this formula, one from our own calculations in space group R3 too but with its atoms arranged differently, lies 17 meV per atom below the crystal."]}, "run_times": {"this_property": ["r²SCAN single point, 21 runs (10 atoms, 6×6×6 k-mesh): 24 to 51 s each on 4 vCPUs (Intel Xeon), summing to 14 min.", "r²SCAN single point, 72 runs (20 atoms, 108 k-points): 11 to 47 s each on 16 vCPUs, summing to 33 min.", "r²SCAN DFPT permittivity and Born charges with their ground state (10 atoms, 5×5×5 k-mesh, further k-points of its own for the field's response): 28 s on 16 vCPUs (Intel Xeon).", "phonopy, phonon spectrum and thermal properties from given force constants (10 atoms): 7 s on 4 vCPUs (AMD EPYC).", "phonopy, phonon density of states from given force constants (10 atoms): 4 s on 4 vCPUs (AMD EPYC).", "phonopy, phonon dispersion from given force constants (10 atoms): 3 s on 4 vCPUs (AMD EPYC).", "Together these used 10 vCPU-hours."]}}